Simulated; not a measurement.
{"material": "amorphous Ta₀.₉Y₀.₁O₂.₄ on monolayer WS₂", "family": "amorphous insulators on monolayer channels", "design": {"channel": "WS2", "host": "Ta", "guest": "Y", "share": 0.1, "nitrogen": 0}, "what": "one periodic stack of amorphous Ta₀.₉Y₀.₁O₂.₄ and monolayer WS₂, with two interfaces", "formula": "Ta29W12Y3H8O81S24", "method": "A stack is periodic, with one perfect trigonal prismatic sheet of 12 formula units between the two faces of a film of the insulator. The film was melted and quenched alone by the learned potential PET-MAD, with every mass set to 25 u, and four hydrogens on each face, which extra anions balance (two H₂O in an oxide). Restraints kept it within 21 Å, the anions apart, and each hydrogen on an anion near its face. That potential, with D3's dispersion, laid the sheet on the film and set the stack's height. Then r²SCAN+rVV10 relaxed its atoms for up to about eight steps at Γ, and r²SCAN at one other k-point lined up the sheet and the film's middle by the potentials at their atoms. The insulator's edges are medians over 6 cells of the glass alone, which PET-MAD quenched and r²SCAN relaxed. They are from PBE0 with 1/ε∞ of exact exchange, in one snapshot of PET-MAD's zero-point and 300 K vibrations. The sheet is cut from the 2H crystal, as r²SCAN+rVV10 relaxes that. Its edges are the free sheet's in HSE06, each moved as spin–orbit coupling moves r²SCAN's. The code is our DFT code, but for the crystal, the spin–orbit shifts and the glass's ε∞, which are VASP's.", "check_against_measurements": {"summary": "This method failed its check, against 20 barriers for holes by photoemission on MoS₂ and WS₂ of one or more layers. A change of insulator was 1.31 eV off (root mean square), where 0.5 was allowed and predicting no change gives 1.28. The values were 1.0 eV off, and the worst, one each of TiO₂ and ZnO, 2.5 eV. Three changes of channel on silica were 0.95 eV off, against 0.57. Six conduction edges by internal photoemission were from 0.4 eV too low to 1.4 eV too high. These figures are from before hydrogen was tethered to the anions in the melt. The channel's gap, which the barrier for electrons subtracts, is unchecked, as are the density, the permittivity and the bonds.", "properties": {}}, "caveats": ["The barriers rest on the dipoles of the film's faces, which the potential and the assumed amount of hydrogen set, and the standard errors leave that out. The potential feels no long-range field, and nothing keeps a film unpolarised. So a stack's barriers are for the film's middle, between faces whose own can differ by 2 eV. An insulator that is grown on a sheet may meet it quite differently, and its screening of the sheet's gap isn't included.", "A stack has a gap if r²SCAN gives it over 0.3 eV at its one k-point. The others are averaged in, and the mean is unsound if they are the majority.", "By our own rule, a cell is partly crystallised if its cations' strongest Bragg peak is over half a perfect crystal's. Glassy ones have 0.15 to 0.4 of it, and some lie between.", "The hybrid's gaps of these glasses can miss those of real films by about 2 eV either way. Silica's is 9.9 eV against a measured 8.9 (Afanas'ev and Stesmans, 2000).", "The quick quench leaves defects in some films, such as molecules of water, or silicon with under four anions."], "this_stack": {"electron_barrier_ev": 0.706, "hole_barrier_ev": 2.77, "r2scan_gap_at_one_k_point_ev": 2.241}, "mean_of_all_stacks": {"electron_barrier_ev": 0.688, "hole_barrier_ev": 2.789, "percent_with_a_gap": 100.0}, "partly_crystallised": false, "strongest_bragg_peak_of_the_cations": 0.249, "closest_pair_across_without_hydrogen": {"atoms": "S–O", "angstrom": 2.98}, "hydrogens_on_no_anion": 0, "oxygens_with_two_or_more_hydrogens": 1, "quench_ps": 14.4, "structure_from_learned_potential": {"lattice_angstrom": [[10.97, 0.0, 0.0], [-5.485, 9.5, 0.0], [0.0, 0.0, 24.983]], "sites_fractional": [["W", 0.1676, 0.6725, 0.0579], ["S", 0.8344, 0.3393, 0.9951], ["S", 0.8353, 0.3389, 0.1198], ["W", 0.3333, 0.005, 0.0581], ["S", 0.001, 0.6731, 0.9956], ["S", 0.0006, 0.6713, 0.121], ["W", 0.1675, 0.1721, 0.0585], ["S", 0.8354, 0.8396, 0.9958], ["S", 0.8334, 0.8392, 0.1209], ["W", 0.3345, 0.5062, 0.0578], ["S", 0.0017, 0.1718, 0.9956], ["S", 0.001, 0.1733, 0.1206], ["W", 0.501, 0.84, 0.0571], ["S", 0.1684, 0.5061, 0.9952], ["S", 0.1681, 0.5059, 0.1204], ["W", 0.5006, 0.3389, 0.058], ["S", 0.1659, 0.0045, 0.9965], ["S", 0.1682, 0.0064, 0.1213], ["W", 0.6679, 0.6736, 0.0578], ["S", 0.3339, 0.3384, 0.9958], ["S", 0.335, 0.34, 0.1206], ["W", 0.8346, 0.006, 0.0582], ["S", 0.5013, 0.6722, 0.9949], ["S", 0.5014, 0.6748, 0.1192], ["W", 0.6681, 0.1725, 0.0577], ["S", 0.3334, 0.8395, 0.9951], ["S", 0.3351, 0.8395, 0.1203], ["W", 0.8352, 0.5059, 0.0578], ["S", 0.5003, 0.1722, 0.9957], ["S", 0.5012, 0.1725, 0.1201], ["W", 0.0007, 0.8386, 0.0589], ["S", 0.6676, 0.5057, 0.9957], ["S", 0.6677, 0.5067, 0.1199], ["W", 0.0017, 0.3393, 0.0575], ["S", 0.669, 0.0068, 0.9951], ["S", 0.6673, 0.0063, 0.1201], ["O", 0.4886, 0.1688, 0.4398], ["Ta", 0.0299, 0.8105, 0.7481], ["Ta", 0.2347, 0.6433, 0.7748], ["O", 0.8449, 0.3298, 0.7038], ["O", 0.7707, 0.3538, 0.4607], ["O", 0.3814, 0.6927, 0.4127], ["O", 0.5633, 0.6088, 0.7471], ["Ta", 0.524, 0.7254, 0.6765], ["O", 0.1615, 0.7308, 0.3366], ["O", 0.8777, 0.2209, 0.6242], ["O", 0.8233, 0.9428, 0.5367], ["O", 0.8569, 0.6659, 0.5425], ["O", 0.2861, 0.847, 0.4404], ["O", 0.4779, 0.8238, 0.5127], ["O", 0.0459, 0.2138, 0.5134], ["Ta", 0.9187, 0.375, 0.776], ["Ta", 0.5392, 0.6933, 0.285], ["O", 0.6892, 0.5112, 0.6269], ["O", 0.9462, 0.0157, 0.4403], ["O", 0.6893, 0.3407, 0.2215], ["O", 0.623, 0.5219, 0.4682], ["O", 0.0181, 0.8389, 0.6713], ["O", 0.096, 0.5627, 0.4561], ["O", 0.337, 0.1933, 0.3023], ["O", 0.5773, 0.6473, 0.5564], ["Y", 0.4304, 0.9197, 0.5898], ["O", 0.1024, 0.9054, 0.5088], ["Ta", 0.0275, 0.3996, 0.6496], ["O", 0.587, 0.114, 0.7279], ["O", 0.9148, 0.9015, 0.7651], ["Ta", 0.2772, 0.6812, 0.4862], ["Ta", 0.9272, 0.4514, 0.4169], ["Y", 0.0467, 0.7462, 0.5901], ["O", 0.2096, 0.0088, 0.734], ["O", 0.4588, 0.3487, 0.3793], ["O", 0.1655, 0.3186, 0.2754], ["O", 0.4022, 0.6975, 0.615], ["Ta", 0.6186, 0.1921, 0.4973], ["O", 0.1405, 0.7203, 0.7378], ["O", 0.2544, 0.9389, 0.6231], ["O", 0.7383, 0.3425, 0.8035], ["Ta", 0.6674, 0.5437, 0.5396], ["O", 0.0123, 0.5422, 0.6213], ["O", 0.2592, 0.0409, 0.3919], ["Ta", 0.0913, 0.2301, 0.4368], ["O", 0.0988, 0.4562, 0.7228], ["O", 0.5949, 0.9268, 0.6501], ["O", 0.5937, 0.3648, 0.7061], ["O", 0.4589, 0.996, 0.353], ["O", 0.6833, 0.838, 0.2459], ["Ta", 0.2557, 0.0849, 0.8171], ["O", 0.0608, 0.5233, 0.8166], ["O", 0.3957, 0.7207, 0.7277], ["O", 0.6528, 0.7209, 0.3479], ["O", 0.4342, 0.0696, 0.8156], ["O", 0.4077, 0.5156, 0.3242], ["O", 0.4919, 0.5667, 0.2255], ["O", 0.2618, 0.3841, 0.4096], ["Ta", 0.1843, 0.0438, 0.6602], ["O", 0.9306, 0.2238, 0.7974], ["Ta", 0.555, 0.2301, 0.7724], ["O", 0.9113, 0.6047, 0.391], ["O", 0.3538, 0.2148, 0.653], ["O", 0.9235, 0.3968, 0.3438], ["O", 0.2098, 0.1502, 0.4768], ["Ta", 0.6827, 0.5827, 0.7033], ["Ta", 0.541, 0.313, 0.6266], ["O", 0.3206, 0.5088, 0.7961], ["Ta", 0.974, 0.0892, 0.7557], ["O", 0.1866, 0.4134, 0.6133], ["O", 0.6335, 0.258, 0.3292], ["Y", 0.4978, 0.5633, 0.4146], ["O", 0.4434, 0.3818, 0.5725], ["O", 0.6506, 0.0747, 0.5481], ["Ta", 0.9743, 0.1665, 0.2902], ["O", 0.8015, 0.0562, 0.72], ["Ta", 0.8138, 0.8979, 0.385], ["O", 0.9317, 0.8379, 0.3578], ["Ta", 0.7881, 0.3501, 0.2853], ["Ta", 0.0219, 0.0327, 0.526], ["Ta", 0.3431, 0.8085, 0.3655], ["O", 0.4131, 0.0606, 0.5247], ["O", 0.1161, 0.8848, 0.818], ["Ta", 0.3792, 0.5154, 0.5842], ["Ta", 0.9832, 0.7138, 0.3233], ["O", 0.0892, 0.1725, 0.3576], ["O", 0.4016, 0.2638, 0.783], ["O", 0.6359, 0.3352, 0.5492], ["O", 0.9601, 0.0341, 0.2464], ["O", 0.5757, 0.1628, 0.6304], ["O", 0.419, 0.7615, 0.3031], ["O", 0.0395, 0.8382, 0.2646], ["O", 0.8625, 0.2369, 0.2582], ["O", 0.1258, 0.1522, 0.8079], ["O", 0.2885, 0.1307, 0.8909], ["O", 0.8623, 0.5536, 0.2829], ["O", 0.672, 0.8155, 0.4415], ["O", 0.0801, 0.1412, 0.6946], ["O", 0.4609, 0.5313, 0.6567], ["O", 0.819, 0.0346, 0.3411], ["O", 0.9726, 0.2965, 0.4255], ["Ta", 0.2751, 0.0168, 0.4676], ["O", 0.2238, 0.7424, 0.5461], ["Ta", 0.2837, 0.3192, 0.3333], ["O", 0.3153, 0.5398, 0.5122], ["O", 0.3253, 0.7807, 0.8262], ["Ta", 0.6699, 0.9393, 0.4984], ["O", 0.0781, 0.0431, 0.5957], ["O", 0.8488, 0.6314, 0.7426], ["O", 0.6831, 0.0771, 0.4515], ["O", 0.7128, 0.7525, 0.669], ["Ta", 0.444, 0.1729, 0.3611], ["Ta", 0.7168, 0.1207, 0.6719], ["H", 0.0272, 0.9167, 0.2531], ["H", 0.4079, 0.4753, 0.226], ["H", 0.7828, 0.9069, 0.2393], ["H", 0.6762, 0.4074, 0.2008], ["H", 0.2693, 0.4072, 0.8002], ["H", 0.3649, 0.1306, 0.9101], ["H", 0.4144, 0.5363, 0.7788], ["H", 0.3746, 0.8841, 0.8255]]}, "structure_after_r2scan": {"lattice_angstrom": [[10.97, 0.0, 0.0], [-5.485, 9.5, 0.0], [0.0, 0.0, 24.983]], "sites_fractional": [["W", 0.1459, 0.6585, 0.0579], ["S", 0.8132, 0.3252, 0.9946], ["S", 0.8141, 0.3246, 0.1201], ["W", 0.3117, 0.9914, 0.0583], ["S", 0.9792, 0.6588, 0.9953], ["S", 0.9792, 0.6573, 0.1212], ["W", 0.1459, 0.1582, 0.0585], ["S", 0.8132, 0.8252, 0.9954], ["S", 0.812, 0.8251, 0.1213], ["W", 0.3128, 0.4922, 0.0579], ["S", 0.98, 0.1577, 0.9951], ["S", 0.9792, 0.1588, 0.1208], ["W", 0.4792, 0.8259, 0.0575], ["S", 0.1466, 0.4924, 0.9948], ["S", 0.1459, 0.4916, 0.1206], ["W", 0.4789, 0.325, 0.0581], ["S", 0.1437, 0.9901, 0.9961], ["S", 0.1456, 0.9916, 0.1216], ["W", 0.6458, 0.6593, 0.058], ["S", 0.3122, 0.3248, 0.9954], ["S", 0.313, 0.3259, 0.1212], ["W", 0.8129, 0.9919, 0.0581], ["S", 0.4793, 0.6589, 0.9948], ["S", 0.4789, 0.6603, 0.1201], ["W", 0.6467, 0.1585, 0.0577], ["S", 0.3119, 0.8256, 0.9949], ["S", 0.3126, 0.825, 0.1208], ["W", 0.8131, 0.4914, 0.0578], ["S", 0.4789, 0.1582, 0.9955], ["S", 0.4796, 0.1582, 0.1207], ["W", 0.9787, 0.8244, 0.0588], ["S", 0.6458, 0.492, 0.9953], ["S", 0.6462, 0.4926, 0.1201], ["W", 0.98, 0.325, 0.0574], ["S", 0.6468, 0.9921, 0.9949], ["S", 0.6459, 0.9921, 0.1207], ["O", 0.4945, 0.1857, 0.439], ["Ta", 0.0329, 0.8011, 0.7473], ["Ta", 0.2422, 0.6376, 0.7753], ["O", 0.8487, 0.3264, 0.7038], ["O", 0.7776, 0.3694, 0.4604], ["O", 0.3943, 0.7064, 0.4113], ["O", 0.5627, 0.5669, 0.7619], ["Ta", 0.5223, 0.7328, 0.6717], ["O", 0.1843, 0.7503, 0.3333], ["O", 0.8804, 0.2233, 0.6227], ["O", 0.8271, 0.948, 0.534], ["O", 0.8593, 0.6787, 0.5469], ["O", 0.3012, 0.8614, 0.438], ["O", 0.4888, 0.833, 0.5108], ["O", 0.0536, 0.216, 0.5159], ["Ta", 0.9227, 0.3713, 0.7765], ["Ta", 0.5588, 0.7028, 0.2843], ["O", 0.6833, 0.513, 0.6299], ["O", 0.9568, 0.0251, 0.4394], ["O", 0.6863, 0.3554, 0.2248], ["O", 0.6262, 0.5389, 0.4731], ["O", 0.0229, 0.8344, 0.6711], ["O", 0.1076, 0.5738, 0.4525], ["O", 0.3449, 0.2129, 0.3025], ["O", 0.5808, 0.6572, 0.5653], ["Y", 0.4362, 0.9283, 0.5866], ["O", 0.1082, 0.9097, 0.5045], ["Ta", 0.0272, 0.402, 0.6494], ["O", 0.5873, 0.1059, 0.7261], ["O", 0.9176, 0.8939, 0.7636], ["Ta", 0.2869, 0.6911, 0.4831], ["Ta", 0.9346, 0.4564, 0.4156], ["Y", 0.0552, 0.7521, 0.589], ["O", 0.2154, 0.0022, 0.7334], ["O", 0.4673, 0.3665, 0.3799], ["O", 0.1691, 0.3359, 0.2773], ["O", 0.3937, 0.7011, 0.6132], ["Ta", 0.6255, 0.2053, 0.4957], ["O", 0.1512, 0.718, 0.7378], ["O", 0.2611, 0.9393, 0.623], ["O", 0.7403, 0.3313, 0.804], ["Ta", 0.6697, 0.5546, 0.5446], ["O", 0.0139, 0.5456, 0.6208], ["O", 0.2675, 0.0566, 0.3906], ["Ta", 0.1014, 0.2392, 0.439], ["O", 0.1018, 0.4559, 0.7222], ["O", 0.6029, 0.931, 0.6439], ["O", 0.5969, 0.3554, 0.7058], ["O", 0.4717, 0.0169, 0.3526], ["O", 0.7081, 0.8438, 0.2466], ["Ta", 0.2574, 0.0755, 0.817], ["O", 0.0685, 0.5176, 0.8165], ["O", 0.4107, 0.7231, 0.7294], ["O", 0.6676, 0.7232, 0.3475], ["O", 0.4367, 0.0589, 0.8154], ["O", 0.4122, 0.5329, 0.3243], ["O", 0.5194, 0.5695, 0.2278], ["O", 0.2691, 0.3962, 0.4109], ["Ta", 0.1875, 0.041, 0.6608], ["O", 0.9341, 0.2188, 0.7962], ["Ta", 0.5566, 0.2194, 0.7727], ["O", 0.9259, 0.6111, 0.3868], ["O", 0.3545, 0.2138, 0.6514], ["O", 0.9278, 0.3892, 0.3446], ["O", 0.2176, 0.1586, 0.4779], ["Ta", 0.6775, 0.5723, 0.7103], ["Ta", 0.5437, 0.3132, 0.627], ["O", 0.3208, 0.499, 0.7956], ["Ta", 0.9743, 0.081, 0.7551], ["O", 0.1855, 0.4136, 0.6131], ["O", 0.645, 0.2817, 0.3312], ["Y", 0.5074, 0.5766, 0.4152], ["O", 0.4452, 0.3892, 0.5736], ["O", 0.6621, 0.089, 0.5455], ["Ta", 0.9794, 0.1813, 0.2908], ["O", 0.8027, 0.0506, 0.7179], ["Ta", 0.8269, 0.9048, 0.384], ["O", 0.948, 0.847, 0.3577], ["Ta", 0.7951, 0.3598, 0.2838], ["Ta", 0.0261, 0.0327, 0.5252], ["Ta", 0.3652, 0.827, 0.3624], ["O", 0.4218, 0.0706, 0.523], ["O", 0.1175, 0.8758, 0.8169], ["Ta", 0.3762, 0.5169, 0.5849], ["Ta", 0.0035, 0.7272, 0.3209], ["O", 0.0958, 0.1893, 0.3588], ["O", 0.402, 0.2511, 0.7817], ["O", 0.6399, 0.3452, 0.55], ["O", 0.9746, 0.0522, 0.2478], ["O", 0.5803, 0.1639, 0.6294], ["O", 0.4501, 0.7867, 0.3023], ["O", 0.0484, 0.8501, 0.2627], ["O", 0.8611, 0.2412, 0.2562], ["O", 0.1264, 0.1413, 0.8064], ["O", 0.2882, 0.1196, 0.8903], ["O", 0.893, 0.5633, 0.2806], ["O", 0.6815, 0.8295, 0.4388], ["O", 0.0815, 0.1345, 0.6941], ["O", 0.4525, 0.5357, 0.6601], ["O", 0.827, 0.0403, 0.3413], ["O", 0.9804, 0.3053, 0.4319], ["Ta", 0.2838, 0.0259, 0.4653], ["O", 0.2315, 0.7525, 0.5423], ["Ta", 0.2894, 0.3367, 0.3342], ["O", 0.3243, 0.55, 0.512], ["O", 0.3299, 0.7731, 0.8274], ["Ta", 0.6782, 0.9542, 0.4958], ["O", 0.0783, 0.0301, 0.595], ["O", 0.8546, 0.6222, 0.7433], ["O", 0.6823, 0.0885, 0.4483], ["O", 0.7028, 0.7462, 0.6805], ["Ta", 0.4537, 0.1919, 0.3601], ["Ta", 0.7219, 0.1211, 0.6707], ["H", 0.0426, 0.9327, 0.252], ["H", 0.4316, 0.482, 0.2253], ["H", 0.8054, 0.9185, 0.2394], ["H", 0.6689, 0.4165, 0.2022], ["H", 0.264, 0.3985, 0.8007], ["H", 0.3628, 0.1267, 0.9129], ["H", 0.4205, 0.5211, 0.7826], ["H", 0.3804, 0.8767, 0.8267]]}, "definitions": "The barrier for holes is the channel's valence edge less the insulator's, and that for electrons is the insulator's conduction edge less the channel's. By our own rule, the glass's valence edge passes over one filled level for every 20 anions, which in oxides usually puts it 0.2 to 0.7 eV under the highest, and with nitrogen can put it further. Its conduction edge passes over up to as many empty levels that are spread over fewer than ten atoms.", "run_times": ["r²SCAN and HSE06 on the channel in our DFT code, 2 runs (3 to 12 atoms): 22 to 28 s each on 16 vCPUs (AMD EPYC, Intel Xeon).", "melt, quench and vibrations of the glass with PET-MAD, 6 runs (102 atoms): 2,096 to 2,597 s each on 4 vCPUs (AMD EPYC).", "r²SCAN relaxation of the glass in our DFT code, 6 runs (102 atoms): 348 to 755 s each on 16 vCPUs (AMD EPYC).", "levels of the glass in our DFT code, once with HSE06 and twice with dielectric-dependent PBE0, 6 runs (102 atoms): 241 to 563 s each on 16 vCPUs (AMD EPYC).", "melt and quench of the film with PET-MAD, 16 runs (121 atoms): 1,140 to 2,093 s each on 4 vCPUs (AMD EPYC, Intel Xeon).", "relaxation of the sheet on the film with PET-MAD and D3, 16 runs (157 atoms): 261 to 845 s each on 4 vCPUs (AMD EPYC, Intel Xeon).", "r²SCAN+rVV10 relaxation of the stack in our DFT code, 16 runs (157 atoms): 61 to 223 s each on 16 vCPUs (AMD EPYC, Intel Xeon)."]}